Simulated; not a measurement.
{"formula": "C16H28CuN2O10S4", "space_group": "P-1", "property": "relaxed structure and formation energy", "method": {"name": "r²SCAN+rVV10", "program": "dft", "known_error": "On molecular and organic crystals with hydrogen in our tests, none with a Hubbard U, it put 14 formation energies 0.1 eV per atom below their measured enthalpies, and made volumes 5% too small, on average. Its competing phases and elements may have used any of our builds. Put on one zero, their energies agreed within 0.13 meV per atom in nine of ten, but about one magnetic run in fifty ended in another state."}, "notes": ["The hull is built from a list of measured and predicted phases of these elements, in the same method. Most of those were relaxed by a learned potential and then loosely by DFT, which in a few left the potential's cell as it was.", "In our tests the cohesive energies of 22 transition metals missed by 0.4 eV per atom on average, and a compound carries its elements' errors in proportion.", "The formation energy leaves out zero-point energy, which matters with so much hydrogen, and in our tests those of compounds rich in N–H bonds lay 0.06 to 0.19 eV per atom below their measured enthalpies.", "The cohesive energy is relative to free atoms, and not to free molecules.", "An organic compound can lie far above the hull and still keep, since its bonds change only over high barriers.", "The groups are judged by their atoms' distances, and leave out bonds to metals.", "A label such as H1 counts that element's sites, in the structure's order.", "The formation energy is relative to N₂ molecules, H₂ molecules, fcc Cu, graphite, O₂ molecules and orthorhombic S₈.", "Our list of phases has no other structure of this formula, so none was compared.", "Without a U, the gap in r²SCAN+rVV10 of a compound with moments on an open d shell can be several times too narrow.", "r²SCAN+rVV10 can choose the wrong magnetic order, or give one to a crystal that really has none."], "caution": "Some of these results are doubtful; see the notes after them.", "values": {"formation_energy_eV_per_atom": -0.47, "energy_above_hull_meV_per_atom": 136, "cohesive_energy_eV_per_atom": 4.46, "band_gap_eV": 0.51, "gap_is_direct": false, "least_direct_gap_eV": 0.53, "density_g_per_cm3": 1.75, "volume_Å3_per_atom": 9.32, "magnetic_order": "ferromagnetic", "kind_of_order_is_decided_in_this_method": false, "net_moment_μB_per_formula_unit": 1.0, "covalent_groups_of_non_metals_per_formula_unit": {"C6H12NO2": 2, "H2O": 2, "C2O2S2": 2}, "dimensions_of_bonding": 0, "is_polar": false, "nearest_neighbours_Å": {"H–O": 0.97, "N–H": 1.04, "H–C": 1.09, "C–O": 1.22, "C–S": 1.71, "Cu–S": 2.27}, "neighbours": {"N": "2 H at 1.04 Å (106° apart) and 2 C at 1.49 Å (C–N–C 112°)", "H1, H2, H4, H5, H6, H7, H12, H13 and H14": "1 C at 1.09 to 1.10 Å", "H3 and H8": "1 O at 0.97 Å, facing 1 O at 1.83 to 1.92 Å (O–H···O 159 to 160°)", "H9": "1 N at 1.04 Å, facing 1 O at 1.75 Å (N–H···O 171°)", "H10": "1 N at 1.04 Å, facing 1 O at 1.90 Å (N–H···O 160°)", "H11": "1 O at 1.02 Å, facing 1 O at 1.56 Å (O–H···O 171°)", "Cu": "4 S (2 at 2.27 and 2 at 2.28 Å) [CuS₄ square]", "C1 and C3": "2 H at 1.09 to 1.10 Å (106 to 107° apart) and 2 C at 1.51 to 1.54 Å (C–C–C 109 to 110°)", "C2 and C8": "2 H at 1.09 Å (109° apart), 1 N at 1.49 Å and 1 C at 1.51 to 1.52 Å (N–C–C 110°)", "C4 and C7": "1 O at 1.23 to 1.24 Å, 1 C at 1.55 Å and 1 S at 1.71 to 1.72 Å", "C5": "1 H at 1.10 Å and 3 C (1 at 1.51, 1 at 1.52 and 1 at 1.54 Å)", "C6": "2 O at 1.22 and 1.31 Å (124° apart) and 1 C at 1.51 Å", "O1": "2 H at 0.97 Å (109° apart)", "O2, O3 and O4": "1 C at 1.22 to 1.24 Å", "O5": "1 H at 1.02 Å and 1 C at 1.31 Å", "S1 and S2": "1 C at 1.71 to 1.72 Å and 1 Cu at 2.27 to 2.28 Å (C–S–Cu 104°)"}, "lowest_mixture_of_other_formulas": [{"formula": "H2O", "space_group": "R-3", "share_of_atoms": 0.492, "formation_energy_eV_per_atom": -1.067, "structure_is_from": "the Materials Project"}, {"formula": "C", "share_of_atoms": 0.262}, {"formula": "(NH4)2S5", "space_group": "P2_1/c", "share_of_atoms": 0.123, "formation_energy_eV_per_atom": -0.3, "structure_is_from": "the Materials Project"}, {"formula": "(NH4)2S", "space_group": "Fm-3m", "share_of_atoms": 0.09, "formation_energy_eV_per_atom": -0.377, "structure_is_from": "OQMD"}, {"formula": "CuS", "space_group": "R-3m", "share_of_atoms": 0.033, "formation_energy_eV_per_atom": -0.291, "structure_is_from": "our own calculations"}], "energy_above_that_mixture_meV_per_atom": 136}, "structure": {"cell": {"a": 5.978, "b": 8.368, "c": 12.466, "alpha": 104.36, "beta": 95.11, "gamma": 107.19}, "sites": [["N", "2i", 0.2644, 0.3694, 0.817], ["H", "2i", -0.0088, 0.4361, 0.7433], ["H", "2i", -0.0077, 0.0589, 0.6737], ["H", "2i", 0.0015, 0.6614, 0.6465], ["H", "2i", 0.0985, 0.7177, 0.1801], ["H", "2i", 0.1045, 0.3456, 0.5539], ["H", "2i", 0.1044, 0.1312, 0.4962], ["H", "2i", 0.2188, 0.8684, 0.3876], ["H", "2i", 0.2036, 0.8261, 0.7302], ["H", "2i", 0.3, 0.4685, 0.8922], ["H", "2i", 0.2941, 0.2651, 0.8392], ["H", "2i", 0.3399, 0.7448, 0.5825], ["H", "2i", 0.384, 0.5376, 0.207], ["H", "2i", 0.417, 0.547, 0.7301], ["H", "2i", 0.4189, 0.1696, 0.651], ["Cu", "1a", 0, 0, 0], ["C", "2i", 0.0334, 0.8272, 0.3472], ["C", "2i", 0.0136, 0.3193, 0.7601], ["C", "2i", 0.134, 0.233, 0.5748], ["C", "2i", 0.3095, 0.7589, 0.0248], ["C", "2i", 0.3923, 0.2864, 0.6344], ["C", "2i", 0.434, 0.657, 0.4407], ["C", "2i", 0.4399, 0.9323, 0.1186], ["C", "2i", 0.4389, 0.4289, 0.7447], ["O", "2i", 0.1721, 0.7187, 0.6697], ["O", "2i", 0.2829, 0.5124, 0.4165], ["O", "2i", 0.3677, 0.0563, 0.8284], ["O", "2i", 0.4045, 0.6453, 0.0142], ["O", "2i", 0.4621, 0.7818, 0.5338], ["S", "2i", 0.0422, 0.7319, 0.9471], ["S", "2i", 0.3105, 0.0913, 0.1455]], "relaxed_in": "r²SCAN+rVV10", "before_relaxation": {"source": "a measured one from the Crystallography Open Database", "space_group": "P-1", "cell": {"a": 6.118, "b": 8.487, "c": 12.776, "alpha": 104.94, "beta": 95.19, "gamma": 106.61}, "sites": [["N", "2i", 0.2841, 0.3722, 0.8185], ["H", "2i", 0.0014, 0.4161, 0.7483], ["H", "2i", 0.0203, 0.0719, 0.6744], ["H", "2i", 0.049, 0.686, 0.653], ["H", "2i", 0.0655, 0.7234, 0.186], ["H", "2i", 0.1232, 0.3289, 0.5609], ["H", "2i", 0.1288, 0.1361, 0.5131], ["H", "2i", 0.1689, 0.8608, 0.3789], ["H", "2i", 0.209, 0.814, 0.719], ["H", "2i", 0.3086, 0.4603, 0.8824], ["H", "2i", 0.3128, 0.2814, 0.8373], ["H", "2i", 0.368, 0.754, 0.559], ["H", "2i", 0.3879, 0.5381, 0.2146], ["H", "2i", 0.4311, 0.5356, 0.7315], ["H", "2i", 0.4354, 0.1875, 0.6574], ["Cu", "1a", 0, 0, 0], ["C", "2i", 0.0058, 0.8266, 0.3421], ["C", "2i", 0.0372, 0.3172, 0.7641], ["C", "2i", 0.1556, 0.2319, 0.5813], ["C", "2i", 0.3012, 0.7587, 0.0235], ["C", "2i", 0.4078, 0.2887, 0.6392], ["C", "2i", 0.4234, 0.6561, 0.4347], ["C", "2i", 0.4272, 0.9296, 0.117], ["C", "2i", 0.4512, 0.4316, 0.7469], ["O", "2i", 0.171, 0.7271, 0.6634], ["O", "2i", 0.2748, 0.517, 0.4104], ["O", "2i", 0.3905, 0.0628, 0.8293], ["O", "2i", 0.3918, 0.6455, 0.0138], ["O", "2i", 0.4558, 0.7796, 0.5269], ["S", "2i", 0.0471, 0.7363, 0.9434], ["S", "2i", 0.3052, 0.0901, 0.1415]]}}, "measured": ["Measured at 173 K: a = 6.118 Å, b = 8.487 Å, c = 12.776 Å, α = 104.94°, β = 95.19° and γ = 106.61° (Adams et al., Dalton transactions, 2006; COD 7007384). The relaxed volume is 6.0% smaller. In the measured cell, the relaxed fractional coordinates put every atom but H within 0.18 Å of its measured place, and every H within 0.38 Å. A measured place of H is often rough, above all where it was found with X-rays, which hardly see H and put it too near the atom that it is bonded to."], "notes_on_the_results": {"notes": ["DFT reaches this structure both by itself and after a learned potential has taken the relaxation's first steps. No distortion of lower symmetry was looked for, except any that an order of spins or orbitals brings, so the crystal may be unstable against one.", "Another state ties with parallel spins, which are shown by convention.", "The lowest orders that were compared lie within 1 meV per magnetic atom of each other, so in this method the crystal would order only below about 10 K, if at all, unless other pairs of spins couple more strongly.", "Its volume ends 6% smaller than in the measured structure from which it began. The calculation leaves out thermal and zero-point expansion.", "The strongest bonds, judged by their lengths, form separate C₆H₁₂O₂N, CuC₄O₄S₄ and H₂O groups, and the shortest contact between those is H–O at 1.56 Å. Between atoms other than H it is O–O at 2.57 Å.", "The CuS in the mixture lies 8 meV per atom below a measured form, which is in space group P6_3/mmc (COD 9009723).", "The magnetic order is undecided, since the lowest states are too close to rank with confidence.", "The band gap is indirect, from the zone-boundary point k = (0, 0.5, 0) to the zone-boundary point k = (0.5, −0.5, 0). Both edges of the gap belong to the majority spin. The least direct gap within one spin lies at the zone-boundary point k = (0.5, −0.5, 0.5). Here k is in the reciprocal axes of the conventional cell."]}, "run_times": {"relaxation_and_ground_state": ["The learned potential PET-MAD, first guess at the structure, which DFT may not use (61 atoms): 40 s on 4 vCPUs (AMD EPYC).", "r²SCAN+rVV10 single point, 17 runs: from 12 s (61 atoms, 24 k-points, spin-polarised) to 60 s (61 atoms, 96 k-points, spin-polarised) on 16 vCPUs, summing to 8.4 min.", "r²SCAN+rVV10 relaxation, 5 runs (spin-polarised): from 40 s (61 atoms, 80 k-points, 2 steps) to 1.8 min (122 atoms, 48 k-points, 2 steps) on 16 vCPUs, summing to 6.0 min.", "r²SCAN+rVV10 single point with band energies, 3 runs (61 atoms, 96 k-points, spin-polarised): from 38 s (bands at 30 k-points) to 69 s (bands at 141 k-points) on 16 vCPUs (AMD EPYC), summing to 2.5 min.", "Together these used 4.5 vCPU-hours."]}}